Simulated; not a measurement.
{"formula": "ZrNi4Ag", "space_group": "F-43m", "property": "orbital make-up of the electronic states", "method": {"name": "r²SCAN, with Löwdin's projections of the states", "program": "our DFT code", "known_error": "In our tests on 61 crystals, our DFT code and VASP agreed within 0.05 eV on a centre and 1 point on a share nine times in ten, but another choice of orbitals often changes a share by 10 to 60% of itself, and typically moves a centre by 0.1 eV, or by 0.3 for an early metal's d and 0.7 for a metal's p."}, "notes": ["Our DFT code projects the states on free atoms' orbitals, made orthogonal by Löwdin's method, and our own script averages over energy, so counts and shares are approximate.", "A shell's centre is the mean energy of the middle 80% of its filled states, over all its element's atoms, and its marks are the means around their 10% and 90% points. Its count includes its share of the bonds, so a formally empty shell has one too.", "Energies are from the Fermi level, and states are counted down to −12 eV, or −17 for Zr 4d. A shell may have gaps between its marks, so its centre is a mean and needn't be a level. Weight in a distant band can pull a mark far out, and the centre too.", "Densities of states are of both spins, and are converged to about 5%, except beside narrow peaks and in dips. Those at the Fermi level are averaged over about 0.1 eV, so beside a steep edge they take in its tail.", "The rest of the states lies in shells that aren't named, such as most elements' outer s, or in no orbital, as between the atoms. Most metals' empty p shells aren't projected on, so their neighbours' counts and shares take in part of that weight."], "caution": "The crystal's structure or ground state is in some doubt; see the notes after the results.", "values": {"filled_shells": {"Zr 4d": {"electrons_per_atom": 3.2, "centre_eV": -2.7, "lower_mark_eV": -5.6, "upper_mark_eV": -0.7}, "Ni 3d": {"electrons_per_atom": 8.9, "centre_eV": -1.9, "lower_mark_eV": -3.6, "upper_mark_eV": -0.6}, "Ag 4d": {"electrons_per_atom": 9.7, "centre_eV": -5.25, "lower_mark_eV": -5.9, "upper_mark_eV": -3.1}}, "states_at_the_fermi_level_per_eV_per_atom": 0.61, "mean_states_per_eV_per_atom_in_ranges_from_the_fermi_level": {"−1.5 to 0 eV": 1.8, "−0.3 to 0 eV": 0.81, "0 to 0.3 eV": 0.51, "0 to 1.5 eV": 0.54}, "shares_at_the_fermi_level_percent": {"Ni 3d": 82, "Zr 4d": 7, "Ag 4d": 1, "the rest": 10}, "states_at_the_fermi_level_per_eV_per_atom_of_its_element": {"Zr 4d": 0.26, "Ni 3d": 0.75, "Ag 4d": 0.029}}, "structure": {"cell": {"a": 6.781}, "sites": [["Zr", "4a", 0, 0, 0], ["Ni", "16e", 0.6243, 0.6243, 0.6243], ["Ag", "4c", 0.25, 0.25, 0.25]], "relaxed_in": "r²SCAN", "starting_structure": "a calculated one, made by putting other elements into a structure from the Materials Project or the Crystallography Open Database and relaxing it with the learned potential PET-OMat"}, "ground_state": {"method": "r²SCAN", "program": "our DFT code", "energy_above_hull_meV_per_atom": 0, "magnetic_order": "none", "kind_of_order_is_decided_in_this_method": false}, "notes_on_the_results": {"notes": ["Within 1.5 eV of the Fermi level the density of states, per eV and atom and averaged over about 0.1 eV, is highest (3.46) at −0.95 eV. It stays above half of that from −1.18 to −0.63 eV. Within 1.5 eV of the Fermi level it is lowest (0.38) at the upper end of that range.", "The remaining notes are on the crystal's structure and ground state.", "The magnetic order is undecided, since the lowest states are too close to rank with confidence."]}, "run_times": {"this_property": ["Our DFT code, r²SCAN single point with density of states (6 atoms, 9×9×9 k-mesh, 17×17×17 k-mesh for the density of states): 32 s on 4 vCPUs (AMD EPYC)."]}}